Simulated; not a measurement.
{"formula": "K3UBr6", "space_group": "P2_1/c", "property": "refractive index and optical absorption", "method": {"name": "r²SCAN+U by independent particles, moved to HSE06's gap, without excitons, local fields, phonons or spin–orbit coupling", "program": "dft", "known_error": "We have no test on magnets, and in our tests on 54 other crystals with direct gaps over 1.2 eV, it missed the refractive index measured below the gap by 3% on average."}, "notes": ["In a magnet one shift for all transitions is crude, and those within an ion's own shell, which colour many such crystals, are missing. With uranium, spin–orbit coupling could lower the edge by anything from almost nothing to about 1.2 eV, and no value from this spectrum is corrected for that. If p, d or f levels of uranium form a band edge, spin–orbit coupling mixes them, which can brighten a weak or forbidden transition, though not one that parity forbids, and can shrink the spread between polarisations. r²SCAN+U misplaces the f levels of uranium, so the transitions from or to them are unreliable.", "Spin–orbit coupling, which is left out, splits a partly filled f shell, and may change the gap and this spectrum markedly.", "The onsets share the error of HSE06's gap. We have no test on such magnets, and in our tests on four magnetic dioxides of actinides HSE06 missed the measured gap by 0.3 eV on average.", "Coordinates of k are in the reciprocal axes of the conventional cell.", "The remaining notes are on the crystal's structure and ground state.", "The ground state's moments on uranium are the spins alone, without the orbital moments that spin–orbit coupling brings. The real moments on uranium, and their order, may be quite different, or they may vanish.", "In our tests on UO₂, CeO₂ and CeF₃, the gap in r²SCAN+U was about 1 to 3 eV too narrow (against the measured gaps in Chen and Kaltsoyannis, J. Phys. Chem. C 126, 11426, 2022; Lukens et al., Chemical Science, 2023; and Itoh et al., Journal of Luminescence, 2009).", "With spin–orbit coupling a gap in r²SCAN+U is usually too narrow, so it needn't be nearer the real one than the gap without.", "r²SCAN+U can choose the wrong magnetic order, or give one to a crystal that really has none."], "caution": "The crystal's structure or ground state is in some doubt; see the notes after the results.", "values": {"refractive_index_at_long_wavelengths": 1.72, "electronic_permittivity": 2.94, "refractive_index_at_589_nm": 1.76, "birefringence_at_long_wavelengths": 0.006, "birefringence_at_589_nm": 0.008, "abbe_number": 18, "onset_of_direct_absorption_at_1_per_μm_eV": 3.16, "onset_above_band_gap_eV": 0.06, "onset_of_direct_absorption_at_10_per_μm_eV": 3.29, "direct_absorption_at_589_nm_per_μm": 0, "efficiency_of_an_ideal_solar_cell_0.5_μm_thick_by_direct_absorption_percent": 2.0}, "structure": {"cell": {"a": 7.808, "b": 8.488, "c": 13.52, "beta": 122.99}, "sites": [["K", "2a", 0, 0, 0], ["K", "4e", 0.2063, 0.0858, 0.7409], ["U", "2d", 0.5, 0, 0.5], ["Br", "4e", 0.1356, 0.1772, 0.44], ["Br", "4e", 0.2538, 0.7109, 0.4198], ["Br", "4e", 0.4053, 0.062, 0.2623]], "relaxed_in": "r²SCAN+U (U = 1 eV on uranium)", "starting_structure": "a calculated one from the Alexandria database"}, "ground_state": {"method": "r²SCAN+U", "program": "dft", "energy_above_hull_meV_per_atom": 21, "magnetic_order": "ferromagnetic", "kind_of_order_is_decided_in_this_method": false}, "notes_on_the_results": {"notes": ["Every transition is moved up by 0.46 eV, which makes the least direct gap 3.11 eV, as in HSE06. That is also its band gap, to within 0.02 eV.", "The transition across r²SCAN+U's least direct gap, at the zone-boundary point k = (0.5, 0, 0), is forbidden or nearly so: its Kane energy 2|p|²/m is under 0.01 eV. The first transition at that point whose mean Kane energy is 1 eV or more lies 2.94 eV higher.", "Some polarisation reaches 1 per μm at 3.15 eV, and at 3.25 eV all of them do, a spread of 0.10 eV. The first polarisation lies at 3° from a and the last at 21° from c, 82° apart. In between, the strongest absorption falls back to 0.67 per μm, at 3.23 eV.", "Up to 10 eV, the mean ε₂, smoothed by 0.1 eV, has peaks of 1.4 at 3.4 eV, 3.4 at 6.8 eV, 2.8 at 7.6 eV and 4.4 at 8.6 eV.", "Sunlight (AM1.5G) offers 1.3 mA/cm² above the band gap of 3.10 eV, of which a film 500 nm thick on a mirror, with no reflection at its front, absorbs 0.8. With only the radiative loss of a perfect absorber with that gap, a film's efficiency would be 2.0%.", "The remaining notes are on the crystal's structure and ground state.", "The magnetic order is undecided, since the lowest states are too close to rank with confidence. The spins lie 7.8 Å or more apart and hardly couple, so they would be paramagnetic at all but the lowest temperatures."]}, "run_times": {"this_property": ["HSE06 single point with band energies, 2 runs (20 atoms, 12 k-points, bands at 8 k-points, spin-polarised): 11 to 22 min each on 32 vCPUs (Intel Xeon).", "PBEsol+U single point, 2 runs (20 atoms, 4 k-points, spin-polarised): 21 s to 4.2 min each on 4 vCPUs (Intel Xeon).", "PBEsol+U search for the lowest filling of the orbitals (20 atoms, 4 k-points, spin-polarised, light settings): 2.9 min on 4 vCPUs (Intel Xeon).", "r²SCAN+U single point with independent-particle optics, 2 runs (20 atoms, 72 k-points, spin-polarised): 2.8 min (1 k-point for the optics, 74 empty bands) and 18 min (150 empty bands, k·p interpolation between the k-points) on 16 vCPUs.", "Together these used 24 vCPU-hours."]}}